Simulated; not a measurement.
{"series": "The coherent twin boundary on (1 1 1) in zinc-blende InAs, by free carriers", "what_changes": "the free carriers", "about": "These values are gathered from the members' own records, and the series may have further members that aren't given here. A pair of members is compared in the methods that have both. The methods disagree on it if two put it in opposite orders, each by more than any stated margin, and it's otherwise too close to tell if one is within that margin. Signs are counted likewise. A percentage is null where the mean size is within the margin. Agreement between methods doesn't show that they're right.", "quantities": [{"quantity": "the fault's energy, in mJ/m²", "methods_and_checks": [{"for": ["10×10²⁰ free electrons per cm³", "2×10²⁰ free electrons per cm³", "2×10²⁰ free holes per cm³", "10×10²⁰ free holes per cm³"], "about": "r²SCAN relaxed a member in the DFT code, with plane waves and PAW, and any other functional is a single point on that structure, scaled to its own volume but for HSE06 and TASK. The carriers have a uniform background of opposite charge in place of dopants, in the neutral crystal's lattice. The smearing weakens their binding, and a deep level can draw only on the carriers of this short cell. Against measured intrinsic, I2 and single Shockley faults in 20 semiconductors, the median error was 10% (6 mJ/m²) in r²SCAN, 11% in HSE06, 18% in PBEsol and 29% in LDA. r²SCAN missed by a factor of 1.7 to 4.6 in ZnO, where it was low, and in GaN, InN, BeO, ZnS and ZnSe, where it was high. Other stackings' energies weren't checked. The effect of strain or of carriers hasn't been checked against measurements."}, {"for": ["none"], "about": "r²SCAN relaxed a member in the DFT code, with plane waves and PAW, and any other functional is a single point on that structure, scaled to its own volume but for HSE06 and TASK. Against measured intrinsic, I2 and single Shockley faults in 20 semiconductors, the median error was 10% (6 mJ/m²) in r²SCAN, 11% in HSE06, 18% in PBEsol and 29% in LDA. r²SCAN missed by a factor of 1.7 to 4.6 in ZnO, where it was low, and in GaN, InN, BeO, ZnS and ZnSe, where it was high. Other stackings' energies weren't checked."}], "members": [{"member": "10×10²⁰ free electrons per cm³", "note": "In HSE06 the DFT code warned of excitonic_instability. That is a numerical caution on a cell with little or no gap, and not a finding.", "r2SCAN": 22.7, "HSE06": 21.2, "PBEsol": 23.9, "LDA": 25.1}, {"member": "2×10²⁰ free electrons per cm³", "note": "In HSE06 the DFT code warned of excitonic_instability. That is a numerical caution on a cell with little or no gap, and not a finding.", "r2SCAN": 15.6, "HSE06": 14.2, "PBEsol": 16.9, "LDA": 18.6}, {"member": "none", "r2SCAN": 14.6, "HSE06": 13.0, "PBEsol": 15.6, "LDA": 17.1}, {"member": "2×10²⁰ free holes per cm³", "note": "In HSE06 the DFT code warned of excitonic_instability. That is a numerical caution on a cell with little or no gap, and not a finding.", "r2SCAN": 14.5, "HSE06": 12.9, "PBEsol": 15.6, "LDA": 17.2}, {"member": "10×10²⁰ free holes per cm³", "note": "In HSE06 the DFT code warned of excitonic_instability. That is a numerical caution on a cell with little or no gap, and not a finding.", "r2SCAN": 14.6, "HSE06": 13.0, "PBEsol": 15.6, "LDA": 17.4}], "agreement": {"margin": 2.0, "all methods": {"on_each_member's_sign": {"agree": 5, "disagree": 0}, "on_each_pair's_order": {"agree": 4, "disagree": 0, "too_close_to_tell": 6}}, "HSE06 against r2SCAN": {"on_each_member's_sign": {"agree": 5, "disagree": 0}, "on_each_pair's_order": {"agree": 4, "disagree": 0, "too_close_to_tell": 6}, "mean_difference": -1.54, "mean_absolute_difference_as_percent_of_the_mean_size": 9.4, "mean_absolute_difference_in_changes_between_members_as_percent_of_their_mean_size": 2.9}, "PBEsol against r2SCAN": {"on_each_member's_sign": {"agree": 5, "disagree": 0}, "on_each_pair's_order": {"agree": 4, "disagree": 0, "too_close_to_tell": 6}, "mean_difference": 1.12, "mean_absolute_difference_as_percent_of_the_mean_size": 6.8, "mean_absolute_difference_in_changes_between_members_as_percent_of_their_mean_size": 4.6}, "LDA against r2SCAN": {"on_each_member's_sign": {"agree": 5, "disagree": 0}, "on_each_pair's_order": {"agree": 4, "disagree": 0, "too_close_to_tell": 6}, "mean_difference": 2.68, "mean_absolute_difference_as_percent_of_the_mean_size": 16.3, "mean_absolute_difference_in_changes_between_members_as_percent_of_their_mean_size": 8.6}}}]}